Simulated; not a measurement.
{"formula": "RbNa3WO5", "space_group": "C2/m", "property": "spin–orbit splittings at the band edges", "method": {"name": "r²SCAN with spin–orbit coupling", "program": "dft", "known_error": "In our tests on 11 semiconductors with no atom heavier than tellurium, r²SCAN's split-off energies were typically 5% under the measured ones (in Carrier and Wei, arXiv:cond-mat/0403409), while its gaps are usually too narrow, and its spin splittings have had only one test against measurement (Sakano et al., arXiv:1205.3005)."}, "notes": ["The bands, and so the gap, were made self-consistent with spin–orbit coupling, with no atom moved.", "The crystal has an inversion, which with time reversal keeps every level twofold, so no band's spins are split.", "Coordinates of k are in the reciprocal axes of the conventional cell.", "The remaining notes are on the crystal's structure and ground state.", "In a wide-gap oxide of Ti, V, Nb, Ta, Mo or W, the gap in r²SCAN is typically 0 to 15% below the measured edge of absorption, by our tests."], "structure": {"cell": {"a": 8.979, "b": 7.68, "c": 9.01, "beta": 104.16}, "sites": [["Rb", "4g", 0, 0.2508, 0], ["Na", "4i", 0.1894, 0, 0.7675], ["Na", "8j", 0.0975, 0.2536, 0.3894], ["W", "4i", 0.3104, 0, 0.2458], ["O", "4i", 0.102, 0, 0.2608], ["O", "4i", 0.2569, 0, 0.0383], ["O", "4i", 0.4753, 0, 0.7455], ["O", "8j", 0.1649, 0.2825, 0.6587]], "relaxed_in": "r²SCAN", "starting_structure": "a guess, made by putting other elements into another crystal's structure, and relaxing or resizing it with learned potentials"}, "values": {"r²SCAN_gap_without_the_coupling_eV": 4.22, "r²SCAN_gap_with_the_coupling_eV": 4.15, "valence_top_at": "near k = (0.11, 0, −0.28)", "conduction_bottom_at": "near k = (0.01, 0.27, 0.01)", "valence_spin_splitting_meV": 0, "valence_spin_splitting_coefficient_α_eV_Å": 0, "conduction_spin_splitting_meV": 0, "conduction_spin_splitting_coefficient_α_eV_Å": 0}, "ground_state": {"method": "r²SCAN", "program": "dft", "energy_above_hull_meV_per_atom": 0, "magnetic_order": "none"}, "notes_on_the_results": {"notes": ["Without the coupling, neither edge is a threefold level that lies clear of the other bands, so no split-off energy is given."]}, "run_times": {"this_property": ["r²SCAN+SOC single point with band energies (20 atoms, 30 k-points, with a search for the band edges over many further k-points): 22 s on 16 vCPUs (Intel Xeon)."]}}